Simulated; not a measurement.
{"guest": "O", "face": "TaSi₂(10-12)", "about": "O on the face and between the atoms under it. That bears on whether it gathers at the face of a growing film of TaSi2, or is buried in it. The face was cut from the crystal with a = 4.80, c = 6.59 Å, with Si outermost.", "coverage": "10 O atoms in the cell, or 9.8 on each nm². One goes under the face while the others stay on their sites.", "method": "Plane-wave PAW DFT in VASP 6.6.1, with its usual datasets at 450 eV. rev-vdW-DF2 made the structures, from the proposals of the learned potential PET-MAD. RPBE, BEEF-vdW and r²SCAN+rVV10 are single points on those, with all lengths scaled to each one's own lattice. The face is an ideal one, in a small cell with no other defect, and energies are electronic unless they say otherwise. The slab is Ta24Si52, 10.2 Å thick with its lowest 24 atoms held, in a cell of 1.02 nm² by 23.9 Å. Its k-mesh is 2×2 shifted for structures and 4×3 shifted for energies, which are extrapolated from a Gaussian smearing of 0.2 eV, and have a dipole correction. The slab's runs have no spin, and each state was tested for a magnet from one start in rev-vdW-DF2. As the clean slab relaxed, an atom moved by 0.37 Å from the ideal cut. Against rev-vdW-DF2's, lengths are +0.6% in RPBE, +0.0% in BEEF-vdW, -0.5% in r²SCAN+rVV10. A depth is measured from the surface that a ball of radius 4 Å traces as it rolls over the film's nuclei. An atom is on the face where that is negative, shallow down to 2.15 Å, and deep from there to 4.3 Å.", "search": "PET-MAD relaxed 64 layers on the lone atom's sites, and DFT 3 of them. The layer is the lowest whose atoms all stay apart and on the face. It was then lowered by 3 moves of a single atom each to a better site on the face. The atom that goes under is PET-MAD's most weakly bound, among those whose removal moves no other by over 0.9 Å, if there are any. PET-MAD relaxed 480 starts of that atom, on the face and under it, and found 147 minima that leave the other atoms on their sites. DFT relaxed the lowest few of each zone. A zone's state is the lowest that ended there. Any structure in which whole planes of the film had slid was set aside, even if lower, since these values are for the unfaulted film. PET-MAD then tried 96 bands between near minima, and 48 pushes of the atom. A top is the highest saddle that DFT converged on the lowest route that was found between two states, and was followed down on both sides. A route may begin at any site on the face whose depth is less than −0.8 Å, since moves along the face are taken to be easier. A lower state or route may exist, and a hop this near the face needn't have the bulk's barrier. Last, as a test, each buried state with a film atom over 0.6 Å off its clean site was shaken at random, by about 0.08 Å an atom, and relaxed again. One such shake can miss an unstable state.", "known_errors": ["Our check against measurements, mostly quoted ones, had only lone atoms in pure metals, with no halogen and only two on a lattice site. It added the interstitials' zero-point energies. For the deepest H's energy against the enthalpy of solution in the bulk, in 14 cases (H), rev-vdW-DF2 was off by a mean 0.11 eV (24% of their mean size), and by 21% in the changes between them, which met our mark. The first figure is 42% in RPBE, 52% in BEEF-vdW and 23% in r²SCAN+rVV10. For the face's state against the deepest, beside the enthalpy of segregation, in 15 cases (C, S, Si and H), rev-vdW-DF2 was off by a mean 0.29 eV (23% of their mean size), and by 56% in the changes between them, which missed our mark. The first figure is 25% in RPBE, 25% in BEEF-vdW and 30% in r²SCAN+rVV10. Those on a lattice site were off by 0.70 eV (50%) and 0.75 eV (79%), against measurements that we had marked beforehand as weak.", "For the barriers against measured ones, most of which are of diffusion in the bulk and were set beside the inner hop's, in 15 cases (C, H, N and O), rev-vdW-DF2 was off by a mean 0.24 eV (18% of their mean size), and by 34% in the changes between them, which missed our mark. The first figure is 17% in RPBE, 19% in BEEF-vdW and 19% in r²SCAN+rVV10.", "In random samples, the differences between a case's states and tops moved by a mean 0.01 eV (1% of their mean size) and at most 0.10 eV, in 174 cases, with two more k-points each way in rev-vdW-DF2. Lone atoms' formation energies then moved by a mean 0.01 eV (1% of their mean size) and at most 0.14 eV, in 171 cases. The Bader charges' grid wasn't tested.", "Our DFT code, a second code with its own datasets, differed on the energies between states and tops by a mean 0.02 eV (1% of their mean size) and at most 0.14 eV, in 122 cases, and in r²SCAN+rVV10 by a mean 0.02 eV (1% of their mean size) and at most 0.15 eV, in 122 cases. It didn't repeat the formation energies.", "On lattice sites, a larger slab moved those differences in rev-vdW-DF2 by a mean 0.11 eV (13% of their mean size) and at most 0.53 eV, in 18 cases, and the formation energies by a mean 0.09 eV (5% of their mean size) and at most 0.59 eV, in 20 cases.", "Between the atoms, a larger slab moved those differences in rev-vdW-DF2 by a mean 0.08 eV (4% of their mean size) and at most 0.37 eV, in 9 cases, and the formation energies by a mean 0.05 eV (4% of their mean size) and at most 0.20 eV, in 9 cases.", "With three times the starts, on the same potential, 1 of 119 states and 1 of 15 tops were new or over 0.05 eV lower."], "states": {"on the face": {"mean_formation_energy_eV": {"from": "H2O less H2, in the gas", "rev-vdW-DF2": -1.48, "RPBE": -1.04, "BEEF-vdW": -1.35, "r²SCAN+rVV10": -1.57, "range": "0.53 eV, 39% of their mean size", "signs": "agree"}, "in_rev-vdW-DF2": {"depth_Å": -0.76, "height_over_the_clean_face's_outermost_atoms_Å": 0.14, "nearest_neighbours_Å": {"Si": [1.69, 1.69], "Ta": [2.33]}, "nearest_other_guest_Å": 2.38, "bader_charge_e": -1.55, "largest_move_of_a_film_atom_Å": 1.07, "strain_energy_of_the_film_without_its_guests_on_the_structures_mesh_eV": 5.43, "wavenumbers_cm-1": "302 401 832", "it_and_its_neighbours_Å": "O 0.00 0.00 0.14; Si 0.72 -1.45 -0.35; Si 0.04 1.67 -0.10; Ta -1.60 -0.07 -1.55; O -2.65 -1.19 0.18; O -2.97 4.46 0.32; O 4.61 3.19 1.42; O 4.64 -2.05 1.21; O -1.66 1.70 -0.13; O 3.24 1.52 -0.16; O -0.19 -2.31 0.77; O -4.29 0.57 1.23; O 2.29 -1.34 0.28"}}, "shallow": {"energy_over_that_on_the_face_eV": {"rev-vdW-DF2": -0.22, "RPBE": -0.14, "BEEF-vdW": -0.27, "r²SCAN+rVV10": -0.27, "range": "0.13 eV, 58% of their mean size", "signs": "agree"}, "in_rev-vdW-DF2": {"depth_Å": 0.91, "height_over_the_clean_face's_outermost_atoms_Å": -0.9, "nearest_neighbours_Å": {"Si": [1.65], "Ta": [2.11, 2.35]}, "nearest_other_guest_Å": 2.57, "bader_charge_e": -1.45, "largest_move_of_a_film_atom_Å": 1.34, "strain_energy_of_the_film_without_its_guests_on_the_structures_mesh_eV": 6.18, "wavenumbers_cm-1": "283 389 764", "it_and_its_neighbours_Å": "O 0.00 0.00 -0.90; Si 0.51 0.04 0.67; Ta -1.76 0.86 -1.68; Ta 0.55 -0.51 -3.13; O 2.11 -0.34 0.59; O 1.67 -5.16 0.36; O -0.36 4.16 1.42; O -0.48 -1.05 1.40; O 3.03 2.53 -0.11; O -1.62 2.48 -0.22; O 4.58 -1.01 0.82; O 0.34 1.53 1.29; O -2.66 -0.19 0.16"}}, "deep": {"energy_over_that_on_the_face_eV": {"rev-vdW-DF2": 2.88, "RPBE": 2.98, "BEEF-vdW": 3.01, "r²SCAN+rVV10": 3.12, "range": "0.24 eV, 8% of their mean size", "signs": "agree"}, "in_rev-vdW-DF2": {"depth_Å": 3.15, "height_over_the_clean_face's_outermost_atoms_Å": -3.63, "nearest_neighbours_Å": {"Si": [1.69, 1.75], "Ta": [2.28]}, "nearest_other_guest_Å": 4.34, "bader_charge_e": -1.66, "largest_move_of_a_film_atom_Å": 1.23, "strain_energy_of_the_film_without_its_guests_on_the_structures_mesh_eV": 5.81, "wavenumbers_cm-1": "272 304 710", "it_and_its_neighbours_Å": "O 0.00 0.00 -3.63; Si -0.03 -0.18 -5.31; Si -0.14 -0.09 -1.88; Ta -0.02 2.22 -4.15; O 1.21 -2.05 0.24; O 1.01 3.64 0.40; O -1.01 2.39 1.54; O -1.15 -2.87 1.27; O 2.36 0.68 -0.04; O -2.37 0.74 -0.05; O 3.67 -2.83 0.85; O -0.39 -0.28 1.42; O -3.48 -2.08 0.26"}}}, "barriers": {"rates": "By transition-state theory for one atom, at kT/h over the highest in free energy of the top and the two states, with no tunnelling or count of equivalent paths. Only that atom vibrates, harmonically and as in rev-vdW-DF2, with modes under 50 cm⁻¹ raised to that. At a top it has the two modes across its own motion.", "°C": [200, 300, 400], "from the face to the shallow state": {"route": "PET-MAD's route has 2 saddles, of which DFT tried the highest 2. DFT tried the tops of 3 routes.", "inward": {"barrier_eV": {"rev-vdW-DF2": 2.26, "RPBE": 2.18, "BEEF-vdW": 2.21, "r²SCAN+rVV10": 2.37, "range": "0.19 eV, 8% of their mean size"}, "rev-vdW-DF2_zero_point_change_to_the_top_eV": -0.04, "rev-vdW-DF2_prefactor_at_300_°C_per_s": "7.9e+12", "log10_rate_constant_per_s": {"rev-vdW-DF2": [-10.8, -6.7, -3.7], "RPBE": [-10.0, -6.0, -3.2], "BEEF-vdW": [-10.3, -6.2, -3.3], "r²SCAN+rVV10": [-12.0, -7.6, -4.5], "range": [2.0, 1.6, 1.3]}}, "outward": {"barrier_eV": {"rev-vdW-DF2": 2.48, "RPBE": 2.32, "BEEF-vdW": 2.48, "r²SCAN+rVV10": 2.64, "range": "0.32 eV, 13% of their mean size"}, "rev-vdW-DF2_zero_point_change_to_the_top_eV": -0.03, "rev-vdW-DF2_prefactor_at_300_°C_per_s": "7.2e+12", "log10_rate_constant_per_s": {"rev-vdW-DF2": [-13.2, -8.6, -5.4], "RPBE": [-11.6, -7.3, -4.3], "BEEF-vdW": [-13.2, -8.7, -5.4], "r²SCAN+rVV10": [-15.0, -10.1, -6.6], "range": [3.4, 2.8, 2.3]}}, "top_in_rev-vdW-DF2": {"depth_Å": 0.0, "height_over_the_clean_face's_outermost_atoms_Å": -0.19, "nearest_neighbours_Å": {"Si": [1.7, 1.92]}, "nearest_other_guest_Å": 2.49, "bader_charge_e": -1.54, "largest_move_of_a_film_atom_Å": 1.28, "strain_energy_of_the_film_without_its_guests_on_the_structures_mesh_eV": 6.3, "wavenumbers_cm-1": "332 625", "it_and_its_neighbours_Å": "O 0.00 0.00 -0.19; Si 0.70 -0.29 -1.70; Si 0.20 1.79 0.50; O 1.72 1.49 1.06; O 1.57 -2.83 0.31; O -0.28 -4.41 1.34; O -1.09 1.46 1.50; O 2.87 4.91 -0.15; O -1.83 4.82 -0.21; O 4.32 1.34 0.96; O 0.22 3.47 0.64; O -3.09 2.30 0.09"}, "minima_on_its_two_sides_in_rev-vdW-DF2": {"outer": {"is": "on the face", "depth_Å": -0.06, "eV_against_the_top_on_the_structures_mesh": -0.91}, "inner": {"is": "shallow", "depth_Å": 0.91, "eV_against_the_top_on_the_structures_mesh": -2.44}}}, "from the shallow state to the deep state": {"route": "PET-MAD's route has 6 saddles, of which DFT tried the highest 4.", "inward": {"barrier_eV": {"rev-vdW-DF2": 3.84, "RPBE": 3.76, "BEEF-vdW": 3.99, "r²SCAN+rVV10": 4.2, "range": "0.44 eV, 11% of their mean size"}, "rev-vdW-DF2_zero_point_change_to_the_top_eV": -0.03, "rev-vdW-DF2_prefactor_at_300_°C_per_s": "6.9e+12", "log10_rate_constant_per_s": {"rev-vdW-DF2": [-27.8, -20.7, -15.7], "RPBE": [-26.9, -20.0, -15.1], "BEEF-vdW": [-29.3, -22.0, -16.8], "r²SCAN+rVV10": [-31.6, -23.8, -18.4], "range": [4.7, 3.8, 3.3]}}, "outward": {"no_single_barrier_or_rate": "On PET-MAD the route passes a minimum 0.7 eV under this state, at a depth of 1.1 Å, from which it has to climb 0.8 eV. If it is that deep, it would hold the atom, and the top's height wouldn't give the time that this way takes.", "top_over_this_state_eV": {"rev-vdW-DF2": 0.75, "RPBE": 0.64, "BEEF-vdW": 0.71, "r²SCAN+rVV10": 0.81, "range": "0.17 eV, 23% of their mean size"}}, "top_in_rev-vdW-DF2": {"depth_Å": 1.74, "height_over_the_clean_face's_outermost_atoms_Å": -2.21, "nearest_neighbours_Å": {"Si": [1.74], "Ta": [2.01]}, "nearest_other_guest_Å": 2.82, "bader_charge_e": -1.39, "largest_move_of_a_film_atom_Å": 1.5, "strain_energy_of_the_film_without_its_guests_on_the_structures_mesh_eV": 7.56, "wavenumbers_cm-1": "363 604", "it_and_its_neighbours_Å": "O 0.00 0.00 -2.21; Si -0.55 -1.51 -1.54; Ta 0.76 1.49 -1.09; O 0.98 -2.96 1.03; O 0.59 2.96 0.41; O -1.50 1.78 1.56; O -1.60 -3.31 1.13; O 1.93 -0.05 -0.16; O -2.72 0.01 -0.10; O 3.45 -3.62 0.96; O -0.74 -0.83 1.61; O -3.91 -2.68 0.15"}, "minima_on_its_two_sides_in_rev-vdW-DF2": {"outer": {"is": "with one of the film's atoms moved by over 1.5 Å", "depth_Å": 1.01, "eV_against_the_top_on_the_structures_mesh": -0.85}, "inner": {"is": "deep", "depth_Å": 2.18, "eV_against_the_top_on_the_structures_mesh": -0.63}}}}, "doubts": ["Some of these results are doubtful; see the notes after them."], "notes_on_the_results": {"doubts": ["The state on the face isn't the lowest that was found. A structure with one of the layer's guests under the face lies 0.22 eV lower, in rev-vdW-DF2 on the structures' mesh, and such structures weren't sought for themselves.", "The top before the shallow state has a whole plane of the film shifted sideways by 0.3 Å, so its energy may depend on the slab's size."]}, "run_times": ["rev-vdW-DF2 single points on a crystal at several volumes in VASP (9 atoms): 716 s on 16 vCPUs (AMD EPYC).", "RPBE single points on a crystal at several volumes in VASP (9 atoms): 119 s on 16 vCPUs (AMD EPYC).", "BEEF-vdW single points on a crystal at several volumes in VASP (9 atoms): 758 s on 16 vCPUs (AMD EPYC).", "r²SCAN+rVV10 single points on a crystal at several volumes in VASP (9 atoms): 454 s on 16 vCPUs (AMD EPYC).", "a search with the learned potential PET-MAD, 18 runs (76 to 86 atoms): 28 to 7,589 s each on 16 vCPUs (AMD EPYC, Intel Xeon).", "rev-vdW-DF2 relaxation of a slab in VASP, with the learned potential PET-MAD choosing the steps, 30 runs (76 to 86 atoms): 289 to 1,667 s each on 16 vCPUs (AMD EPYC, Intel Xeon).", "rev-vdW-DF2 single point on a slab in VASP, with Bader's charges by critic2, 11 runs (76 to 86 atoms): 351 to 984 s each on 16 vCPUs (AMD EPYC, Intel Xeon).", "RPBE, BEEF-vdW and r²SCAN+rVV10 single points on a slab in VASP, 9 runs (76 to 86 atoms): 2,174 to 5,752 s each on 16 vCPUs (AMD EPYC, Intel Xeon).", "rev-vdW-DF2 test for spin in VASP (76 atoms): 762 s on 16 vCPUs (Intel Xeon).", "rev-vdW-DF2 test for spin, force constants of a guest, and single point without it in VASP, 8 runs (86 atoms): 1,426 to 4,904 s each on 16 vCPUs (AMD EPYC, Intel Xeon).", "rev-vdW-DF2 search for a saddle in VASP, with the learned potential PET-MAD choosing the steps, 19 runs (86 atoms): 511 to 1,950 s each on 16 vCPUs (AMD EPYC, Intel Xeon).", "rev-vdW-DF2 relaxations from a saddle's two sides in VASP, with the learned potential PET-MAD choosing the steps, 5 runs (86 atoms): 2,211 to 4,563 s each on 16 vCPUs (AMD EPYC, Intel Xeon).", "rev-vdW-DF2 band between two minima in VASP, with the learned potential PET-MAD choosing the steps, 2 runs (86 atoms): 779 to 3,077 s each on 32 vCPUs (AMD EPYC).", "rev-vdW-DF2 relaxation of a molecule, and its single points in four functionals, in VASP, 2 runs (2 to 3 atoms): 132 to 209 s each on 16 vCPUs (AMD EPYC)."]}